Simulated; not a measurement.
{"formula": "Sr3La(CN2)2F5", "space_group": "Cm", "property": "barrier to an ion's migration", "of": {"ion": "Sr", "charge": 2, "mechanism": "interstitial", "path": "the easiest"}, "method": {"name": "r²SCAN in a supercell, on paths from nudged elastic bands in the learned potential PET-MAD", "program": "The DFT code, with UPET 0.3.1 and ASE 3.30 for the paths", "known_error": "For insulators' own interstitials we have compared only four barriers with measurements, and plain r²SCAN was 0.2 to 0.4 eV too low for F in three fluorites, and 0.06 for Ag in AgBr; the highest of those barriers is about 1.0 eV."}, "notes": ["The barrier is the least energy, above the lowest form of one isolated interstitial, at which the hops that were found join into an endless path. The energy to make the interstitial, its binding to other defects, and zero-point motion are left out.", "The supercell has 75 atoms and repeats every 10.4 Å, with the crystal's lattice held. The interstitial is made by adding Sr²⁺, against a uniform background charge, so no polaron goes with it.", "The potential's own figures and the hops' lengths come from structures that the learned potential PET-MAD relaxed and DFT didn't. The potential was trained on r²SCAN, and has no notion of charge.", "Within one search, any second potential only recalculates the energies, with no atom moved, and its figures aren't given here.", "An element's sites are numbered in the order in which the structure lists them.", "The search follows a limited number of forms and hops, and can miss a lower path.", "Fixed settings of the search for hops, unless a run says otherwise: BFGS relaxes the defect's forms to 0.015 eV/Å or for 150 steps, whichever comes first. Each hop is first relaxed halfway along, in up to 5 of the roomiest ways past the atoms in between. Only hops that may bear on a barrier, and a few more, get a band, by one of those ways. Another way gets one only if its middle lies below that band's top, so a lower way can be missed. A band starts with 5 to 9 images between its ends, and has springs of 1 eV/Å² and the improved tangent. FIRE moves it to 0.3 eV/Å or for 25 steps, and then, with its top image climbing and looser limits for the others, to 0.04 eV/Å or for 80 steps. A band that passes a resting place is split there. A top image that hasn't settled is then moved on its own, by BFGS. A hop is given up if its ends relax to other places, if over 0.12 eV/Å is left on its top image, or if an atom jumps over 2.2 Å between images. In a larger cell BFGS relaxes each form and saddle to 0.01 eV/Å or for 110 steps, with a saddle kept from moving along its unstable mode, or along its band if none is found. It counts as lost there if its fastest atom's distance to one of its 4 nearest neighbours changes by over 0.3 Å. Any band still running 120 minutes into the search is stopped, and so is any relaxation at 180 minutes.", "Fixed settings of the denser bands in PET-MAD: up to 12 hops that still have no saddle, and may decide the easiest path or the barrier that was asked for, get such bands from two starts, and keep the lower. Those have 7 to 35 images between their ends, whatever number the run has set, and springs of 5 eV/Å². FIRE moves them whole for up to 250 steps, and only then do their top images climb, by BFGS. They are given up 220 minutes into the search, and in this potential the search's other two limits on time are 180 minutes longer than usual.", "Fixed settings of DFT's correction of a hop: it takes up to 10 quasi-Newton steps, which start from the potential's force constants and move no atom over 0.2 Å. They end once the next is predicted to change the energy by under 0.02 eV, or 0.06 after the last that is allowed, and that change is added. A saddle whose first forces reach 0.15 eV/Å (rms) is also tested by a step off it, if any step is left.", "The remaining notes are on the crystal's structure and ground state.", "The gap in r²SCAN is typically 20 to 30% too narrow, by our tests."], "caution": "Some of these results are doubtful; see the notes after them.", "structure": {"cell": {"a": 6.573, "b": 11.541, "c": 6.548, "beta": 119.81}, "sites": [["Sr", "2a", 0, 0, 0], ["Sr", "4b", 0.1735, 0.3418, 0.3314], ["La", "2a", 0.3319, 0, 0.6646], ["C", "4b", 0.1861, 0.2486, 0.8235], ["N", "4b", 0.1132, 0.3363, 0.7015], ["N", "4b", 0.2604, 0.1604, 0.9427], ["F", "2a", 0.4129, 0, 0.3367], ["F", "2a", 0.6592, 0, 0.0682], ["F", "2a", 0.924, 0, 0.5884], ["F", "4b", 0.061, 0.1383, 0.336]], "relaxed_in": "r²SCAN", "starting_structure": "a calculated one from the Materials Project"}, "values": {"barrier_eV": 1.0, "path_crosses_the_crystal": "in the (2 0 −1) plane", "hops_calculated_in_DFT": [{"between": "form A and form B", "atoms_move_by_Å": [2.11, 1.52, 1.37], "saddle_above_the_lowest_form_eV": 0.93}, {"between": "form A and form B", "atoms_move_by_Å": [2.32, 1.66, 1.52], "saddle_above_the_lowest_form_eV": 1.0}, {"between": "form A and form A", "atoms_move_in_step": false, "atoms_move_by_Å": [3.95, 3.13, 1.52, 1.52], "saddle_above_the_lowest_form_eV": 1.38}, {"between": "form B and form B", "atoms_move_by_Å": [3.71, 1.37, 1.37], "saddle_above_the_lowest_form_eV": 1.45}], "energy_above_the_lowest_form_eV": {"form A": 0.0, "form B": 0.36}, "neighbours_of_the_ion_that_moves_farthest": {"at_the_limiting_saddle": "3 F at 2.37 to 2.56 Å and 2 C at 2.47 to 2.67 Å", "nearest_other_atom_there": "N at 2.50 Å", "nearest_F_there_had_they_not_moved": "2.18 to 3.37 Å"}, "by_the_learned_potential_alone": {"barrier_without_size_correction_eV": null, "energies_along_the_limiting_hop_without_size_correction_eV": [0.0, 0.16, 0.64, 0.91, 0.83, 0.55, 0.24], "limiting_hop_bows_by_Å": 0.3}}, "ground_state": {"method": "r²SCAN", "program": "dft", "energy_above_hull_meV_per_atom": 0, "magnetic_order": "none"}, "notes_on_the_results": {"notes": ["As the potential relaxes it in this supercell, without DFT, the interstitial can rest in several forms. Form A is a pair of Sr atoms 3.03 Å apart, in place of one on a site of Sr1. Form B, which is 0.23 eV higher, is a pair of Sr atoms 3.00 Å apart, in place of one on a site of Sr2.", "The barrier isn't corrected for the strain between the defect and its periodic copies, which is often worth 0.1 eV. The potential's correction, from a cell of 300 atoms (16.2 Å), wasn't applied, since its energies shift there against each other by up to 0.35 eV, which is more than strain would explain, so the cell's size may matter more than usual. With the larger cell's energies, the potential's own barrier would go from 0.91 to 0.99 eV. No elastic band was run there, and its forms and saddles were only relaxed again, so one of them may have turned into another.", "On the potential's interstitial and saddle, r²SCAN found forces of 0.18 eV/Å (rms). Relaxing them in r²SCAN moved atoms by up to 0.13 Å. That took 1 step for the interstitial and 1 step for the saddle.", "Of 17 candidate hops, the potential has a finished band for 14. The search dropped 1 of the 17 beforehand, for lying over about 5 eV halfway or for sliding to another resting place. With no correction for the cell's size, it has the limiting hop's top at 0.91 eV. The lowest hops that this calculation left to the potential are one from form A to form B, in which 3 atoms move together, by 3.61, 1.66 and 1.52 Å, with its top at 1.34 eV; one from form A to form A, in which 4 atoms move, but not in step, by 3.76, 3.14, 1.52 and 1.52 Å, at 1.66 eV; one from form A to form A, in which 3 atoms move, but not in step, by 4.29, 1.52 and 1.52 Å, at 1.67 eV. Those with no finished band include one from form B to form B, in which 3 atoms move, by 4.04, 1.37 and 1.37 Å, whose roughly relaxed middle lies at 1.09 eV (though its saddle is probably over 1.24).", "No barrier is given for all three directions, since one candidate hop's saddle wasn't reached or wasn't sought, and the learned potential's rough energy halfway along it, 1.18 eV in this supercell, leaves open that this hop gives a lower path, once 0.22 eV is allowed for that energy's error.", "The potential's own barrier has no value, since the interstitial's forms shift against each other by 0.35 eV between supercells of 75 and 300 atoms. Taken as they stand, its energies give 0.91 eV in this supercell."]}, "run_times": {"this_property": ["The learned potential PET-MAD, relaxations and nudged elastic bands for an interstitial's hops, then single points of the smaller cell in PET-OMat (76 atoms, at least 14 paths, minima and saddles relaxed again with 301 atoms): 5.1 h on 16 vCPUs (AMD EPYC).", "The learned potential PET-MAD, finite-difference Hessian to precondition DFT's steps, 6 runs (76 atoms): 91 s to 1.8 min each on 4 vCPUs (AMD EPYC), summing to 10 min.", "r²SCAN single point, 16 runs (76 atoms, 1 k-point, charged cell): 19 to 25 s each on 4 vCPUs (AMD EPYC), summing to 5.9 min.", "Together these used 82 vCPU-hours."]}}